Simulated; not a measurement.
{"formula": "Mg2Cu2Ge", "space_group": "C2/c", "property": "relaxed structure and formation energy", "method": {"name": "r²SCAN", "program": "dft", "known_error": "On alloys and other crystals with few anions or none in our tests, it missed measured formation enthalpies by 0.05 eV per atom and volumes by 1.5% on average. Its competing phases and elements may have used any of our builds. Put on one zero, their energies agreed within 0.13 meV per atom in nine of ten, but about one magnetic run in fifty ended in another state."}, "notes": ["DFT took every step of the relaxation. No distortion of lower symmetry was looked for, except any that an order of spins or orbitals brings, so the crystal may be unstable against one.", "The hull is built from a list of measured and predicted phases of these elements, in the same method. Most of those were relaxed by a learned potential and then loosely by DFT, which in a few left the potential's cell as it was.", "In our tests the cohesive energies of 22 transition metals missed by 0.4 eV per atom on average, and a compound carries its elements' errors in proportion.", "The states at the Fermi level are averaged over about 0.1 eV.", "The formation energy is relative to hcp Mg, fcc Cu and diamond Ge.", "Our list of phases has no other structure of this formula, so none was compared."], "caution": "Some of these results are doubtful; see the notes after them.", "values": {"formation_energy_eV_per_atom": -0.144, "energy_above_hull_meV_per_atom": 95, "cohesive_energy_eV_per_atom": 3.16, "band_gap_eV": 0.0, "states_at_fermi_level_per_eV_per_atom": 0.25, "unenhanced_sommerfeld_coefficient_mJ_per_K2_per_mol_of_atoms": 0.58, "density_g_per_cm3": 5.19, "volume_Å3_per_atom": 15.9, "magnetic_order": "none", "dimensions_of_bonding": 3, "is_polar": false, "nearest_neighbours_Å": {"Cu–Ge": 2.47, "Mg–Cu": 2.71}, "neighbours": {"Mg": "5 Cu (3 at 2.71, 1 at 2.73 and 1 at 2.76 Å), 3 Ge at 2.86 Å and 6 Mg at 3.10 to 3.47 Å", "Cu": "2 Ge at 2.47 and 2.48 Å, 3 Cu (1 at 2.60, 1 at 2.74 and 1 at 2.83 Å) and 5 Mg (3 at 2.71, 1 at 2.73 and 1 at 2.76 Å)", "Ge": "4 Cu (2 at 2.47 and 2 at 2.48 Å) and 6 Mg at 2.86 Å"}, "lowest_mixture_of_other_formulas": [{"formula": "Mg2Cu3Ge", "space_group": "P6_3/mmc", "share_of_atoms": 0.8, "formation_energy_eV_per_atom": -0.211, "structure_is_from": "the Materials Project"}, {"formula": "Mg2Ge", "space_group": "Fm-3m", "share_of_atoms": 0.2, "formation_energy_eV_per_atom": -0.351, "structure_is_from": "the Materials Project"}], "energy_above_that_mixture_meV_per_atom": 95}, "structure": {"cell": {"a": 8.827, "b": 5.764, "c": 6.662, "beta": 110.29}, "sites": [["Mg", "8f", 0.1669, 0.0838, 0.1522], ["Cu", "8f", 0.1079, 0.3437, 0.4551], ["Ge", "4e", 0, 0.6996, 0.25]], "relaxed_in": "r²SCAN", "before_relaxation": {"source": "a calculated one from the Alexandria database", "space_group": "C2/c", "cell": {"a": 9.051, "b": 5.595, "c": 6.816, "beta": 109.37}, "sites": [["Mg", "8f", 0.1647, 0.1011, 0.149], ["Cu", "8f", 0.1154, 0.3529, 0.4649], ["Ge", "4e", 0, 0.7074, 0.25]]}}, "notes_on_the_results": {"notes": ["Started from a learned potential's guess instead, DFT relaxes the crystal into another form, which isn't clearly lower.", "No lower state came from starting with parallel spins.", "Its electrons could fill whole bands, but these overlap the next by at least 1.62 eV."]}, "run_times": {"relaxation_and_ground_state": ["The learned potential PET-MAD, first guess at the structure, which DFT may not use (10 atoms): 10 s on 4 vCPUs (AMD EPYC).", "r²SCAN single point, 4 runs (10 atoms): from 11 s (192 k-points, light settings) to 16 s (75 k-points, spin-polarised) on 4 vCPUs (AMD EPYC), summing to 53 s.", "r²SCAN single point, 6 runs (10 atoms): from 8 s (192 k-points, spin-polarised, light settings) to 12 s (588 k-points) on 16 vCPUs, summing to 57 s.", "r²SCAN relaxation, 5 runs (10 atoms): from 8 s (96 k-points, 5 steps) to 25 s (576 k-points, 7 steps) on 16 vCPUs, summing to 85 s.", "r²SCAN single point with band energies (10 atoms, 300 k-points, bands at 374 k-points): 18 s on 16 vCPUs (AMD EPYC).", "Together these used 47 vCPU-minutes."]}}